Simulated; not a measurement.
{"material": "amorphous Sb₁₆Te₆₉Se₁₅", "family": "infrared chalcogenide glasses", "design": {"base": "Te", "second": "Se", "second_percent": 15, "third": "Sb", "third_percent": 16, "fourth": null, "fourth_percent": 0}, "nominal_atomic_percent": {"Sb": 16.0, "Se": 15.0, "Te": 69.0}, "method": "One cell of this glass. A learned potential (a NEP) made a melt of about 100 atoms at 1400 K. The DFT code then cooled it on r²SCAN+rVV10's own forces, from 1200 to 300 K at 14 K/ps under 0.3 GPa, at Γ, with large-core PAW datasets, a cutoff of 300 eV, a smearing of 0.15 eV, steps of 10 fs and a loose convergence of the electrons. It then relaxed the atoms and the volume at 0 K, with its usual datasets. One cell's values scatter about the glass's. The load was chosen to bring six trial glasses near their measured densities when a learned potential cooled them. So fast a quench leaves more disorder than a real glass has, and the composition may really crystallise or unmix. The DFT code calculated the cells in r²SCAN+rVV10 at Γ, without spin. A cell counts as relaxed if no force is over 0.15 eV/Å. A learned potential proposes how the ions follow a strain or a field, and directions in which it slides are pinned. That can leave one cell's modulus a fifth too high. The moduli are Voigt's averages, an upper bound. Neighbours are counted within 0.4 Å of the sum of their covalent radii but not across four-membered rings, and their means are over the atoms. The mean bond length averages each kind of bond's median. The formation energy is from the elements' crystals, in the same build and at the same cutoff but on their own k-meshes, with no correction. The electrons' responses are plain r²SCAN's. ε∞ and the Born charges are by perturbation theory, on a shifted 2×2×2 mesh. The spectrum is the DFT code's, of independent electrons on a 2×2×2 mesh, with the empty bands raised by HSE06's shift. Tauc's line is fitted where α is 100,000 to 400,000 per cm. The index is at 1550 nm, from that spectrum alone. The index leaves out the defects' absorption, below the Tauc gap or under 0.25 eV in r²SCAN. From that cut up to the foot of the range of Tauc's fit, or to 0.2 eV above the cut if that is higher, ε₂ is capped by a curve of Tauc's form, (1 − cut/E)², which is scaled to meet the spectrum there, so that ε₂ falls to zero with no step. That shape is a choice. The cut, and the share of ε₂ that the cap keeps, are the whole glass's. A nearly gapless cell's index can be a fifth from the others'. In plain r²SCAN this cell's gap is 0.36 eV at Γ, but 0.14 eV on the spectrum's mesh, so a gap at Γ overstates its band gap.", "check_against_measurements": "None of these values has been checked against measurements.", "atoms_in_the_cell": {"Sb": 16, "Se": 15, "Te": 69}, "density_g_per_cm3": 5.612, "youngs_modulus_gpa": null, "mean_coordination": 2.46, "mean_bond_length_angstrom": 2.803, "formation_energy_ev_per_atom": 0.038, "refractive_index": 4.424, "tauc_gap_ev": 0.856, "bulk_modulus_gpa": null, "shear_modulus_gpa": null, "hse06_gap_between_levels_at_gamma_ev": 0.511, "failures": ["It gave no response to a field. Its gap in r²SCAN is under 0.25 eV, at Γ or on a 2×2×2 mesh, which is too narrow for a response to a field."], "structure_relaxed_by_dft": {"cubic_cell_side_angstrom": 15.229, "positions_angstrom": {"Sb": [[11.275, 4.14, 1.286], [3.197, 2.965, 3.618], [7.299, 2.219, 5.58], [12.51, 9.327, 0.452], [4.684, 6.657, 0.649], [4.314, 6.052, 9.478], [10.367, 7.863, 10.66], [9.743, 12.114, 1.255], [14.898, 4.809, 7.786], [3.829, 9.068, 13.092], [4.693, 15.016, 11.527], [9.329, 11.477, 7.362], [4.723, 9.418, 7.102], [7.969, 7.559, 14.276], [10.834, 2.131, 13.136], [11.361, 9.31, 4.306]], "Se": [[9.442, 3.444, 9.636], [3.338, 0.791, 9.566], [5.409, 9.107, 15.186], [3.284, 3.729, 1.096], [2.367, 9.938, 15.074], [8.828, 3.562, 13.785], [11.487, 8.425, 12.93], [12.964, 4.159, 14.067], [7.18, 5.966, 0.93], [11.962, 11.877, 15.168], [11.374, 2.449, 10.585], [6.857, 5.342, 8.682], [4.941, 11.235, 12.078], [4.437, 8.677, 9.558], [6.929, 3.417, 3.335]], "Te": [[6.449, 5.092, 6.157], [2.11, 11.609, 9.568], [15.096, 12.432, 1.926], [1.312, 6.935, 8.513], [12.207, 15.155, 2.849], [2.033, 3.452, 11.217], [9.055, 15.013, 12.898], [1.757, 5.6, 13.079], [7.615, 12.197, 9.771], [4.935, 0.727, 6.102], [11.25, 0.222, 5.922], [12.376, 6.361, 4.502], [10.699, 14.407, 8.521], [0.024, 0.871, 6.654], [8.002, 14.988, 3.762], [10.925, 12.299, 4.502], [1.903, 3.06, 6.883], [5.098, 4.078, 13.093], [14.502, 6.787, 12.67], [2.819, 12.799, 12.224], [13.103, 12.239, 6.33], [9.769, 11.386, 11.676], [5.005, 14.993, 3.508], [11.289, 13.841, 11.808], [7.728, 9.209, 10.954], [0.331, 9.148, 11.602], [10.473, 15.032, 0.427], [8.086, 8.439, 4.703], [10.01, 4.999, 3.914], [12.688, 2.453, 6.758], [13.892, 9.582, 2.999], [7.919, 8.895, 7.483], [7.206, 12.448, 5.648], [6.295, 6.471, 12.161], [11.494, 10.301, 9.51], [13.185, 6.2, 1.752], [4.112, 7.39, 3.326], [14.88, 0.127, 9.36], [1.022, 14.684, 0.57], [1.819, 10.151, 6.814], [5.238, 12.239, 7.605], [9.956, 9.032, 1.67], [10.932, 6.582, 7.404], [1.953, 0.401, 3.402], [15.061, 13.664, 13.287], [5.799, 9.557, 3.618], [8.571, 1.681, 1.777], [5.765, 13.352, 0.561], [5.167, 2.683, 9.044], [2.28, 11.557, 2.93], [6.612, 2.461, 11.406], [3.542, 5.896, 6.779], [7.67, 11.886, 14.479], [0.95, 4.634, 3.97], [10.249, 5.938, 13.498], [0.961, 5.015, 1.188], [8.091, 14.99, 9.13], [14.769, 2.467, 14.876], [13.234, 2.442, 2.533], [12.816, 6.395, 9.406], [10.027, 3.915, 7.142], [13.106, 9.539, 6.974], [0.095, 10.555, 14.004], [2.172, 12.558, 5.474], [6.002, 0.813, 15.034], [14.727, 3.404, 10.256], [3.529, 1.109, 13.697], [13.939, 0.915, 12.702], [14.748, 12.587, 9.305]]}}, "notes_on_the_results": {"why_null": "Values of youngs_modulus_gpa, bulk_modulus_gpa and shear_modulus_gpa that aren't known to be sound are left out."}, "run_times": ["melt and quench on a learned NEP in LAMMPS, and an anneal on PET-MAD-S 1.6, of which only 4 hot melts are used here, 6 runs (100 atoms): 621 to 1,002 s each on 4 vCPUs (AMD EPYC, Intel Xeon).", "r²SCAN+rVV10 dynamics in the DFT code, for one of a quench's four stages, 16 runs (100 atoms): 177 to 266 s each on one H100.", "r²SCAN+rVV10 relaxation, 4 runs (100 atoms): 152 to 673 s each on 8 vCPUs (AMD EPYC, Intel Xeon).", "r²SCAN optical spectrum and HSE06 levels in the DFT code, 4 runs (100 atoms): 152 to 396 s each on 16 vCPUs (AMD EPYC, Intel Xeon).", "r²SCAN+rVV10 elastic constants in the DFT code, with the ions' moves proposed by the learned potential PET-MAD-S 1.6, 4 runs (100 atoms): 272 to 382 s each on 16 vCPUs (AMD EPYC, Intel Xeon).", "r²SCAN response to a field in the DFT code, 3 runs (100 atoms): 36 to 44 s each on one H100.", "r²SCAN+rVV10 force constants in the DFT code, along moves proposed by the learned potential PET-MAD-S 1.6, 3 runs (100 atoms): 195 to 240 s each on 16 vCPUs (AMD EPYC, Intel Xeon)."]}